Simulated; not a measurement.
{"formula": "K3Ce2PaSe6", "space_group": "C2/m", "property": "relaxed structure and formation energy", "method": {"name": "r²SCAN+rVV10", "program": "dft", "known_error": "On compounds of Pa to Cm in our tests, with or without rVV10, it missed over 50 measured formation enthalpies by 0.07 to 0.08 eV per atom and 147 volumes by 2.2% on average. Its competing phases and elements may have used any of our builds. Put on one zero, their energies agreed within 0.13 meV per atom in nine of ten, but about one magnetic run in fifty ended in another state."}, "notes": ["A learned potential took the relaxation's first steps, and DFT finished it. No distortion of lower symmetry was looked for, except any that an order of spins or orbitals brings, so the crystal may be unstable against one.", "The values with spin–orbit coupling rest on a further run, with no atom moved and the spins started along c. All the others leave it out. With Pa to Cm we haven't tested the coupling's effect on the formation energy against measurement, and it can differ much between functionals and between programs.", "The hull is built from a list of measured and predicted phases of these elements, in the same method. Most of those were relaxed by a learned potential and then loosely by DFT, which in a few left the potential's cell as it was.", "In our tests the cohesive energies of Th to Cm missed by up to 1 eV per atom.", "The states at the Fermi level are averaged over about 0.1 eV.", "A label such as K1 counts that element's sites, in the structure's order.", "The formation energy is relative to bcc K, fcc Ce, tetragonal Pa and trigonal Se.", "Our list of phases has no other structure of this formula, so none was compared.", "Few compounds of Pa have been made, so a missing competing phase is likelier than usual.", "r²SCAN leaves the 4f electron of trivalent Ce at the Fermi level, which can make an insulator a metal. A partly filled 4f shell has several states in r²SCAN, and a calculation can end in one that is up to 0.1 eV per atom above the lowest.", "A partly filled 5f shell has several states in r²SCAN, and a calculation can end in one that is up to 0.1 eV per atom above the lowest, with another gap and another ranking of the magnetic orders.", "The moments on protactinium are the spins alone, without the orbital moment, which opposes the spin and is usually as large or larger. The real moments on protactinium, and their order, may be quite different, or they may vanish.", "Protactinium has no stable isotope, so this crystal is radioactive.", "r²SCAN puts the filled 5f levels of protactinium too high and the empty ones too low, which can close a gap, and then makes its magnetic order unreliable.", "r²SCAN+rVV10 can give a metal moments that are too large, or that the real one lacks, and can choose the wrong order.", "The moment on Ce is the spin alone, without the orbital moment, which opposes the spin and is usually larger."], "caution": "Some of these results are doubtful; see the notes after them.", "structure": {"cell": {"a": 7.503, "b": 12.987, "c": 7.963, "beta": 108.32}, "sites": [["K", "2a", 0, 0, 0], ["K", "4g", 0, 0.3315, 0], ["Ce", "4h", 0, 0.1672, 0.5], ["Pa", "2d", 0, 0.5, 0.5], ["Se", "4i", 0.2461, 0, 0.7143], ["Se", "8j", 0.2344, 0.3378, 0.7152]], "relaxed_in": "r²SCAN+rVV10", "before_relaxation": {"source": "a calculated one from the Alexandria database", "space_group": "C2/m", "cell": {"a": 7.463, "b": 12.925, "c": 8.126, "beta": 107.84}, "sites": [["K", "2a", 0, 0, 0], ["K", "4g", 0, 0.3313, 0], ["Ce", "4h", 0, 0.1665, 0.5], ["Pa", "2d", 0, 0.5, 0.5], ["Se", "4i", 0.2472, 0, 0.7108], ["Se", "8j", 0.232, 0.3383, 0.7108]]}}, "values": {"formation_energy_eV_per_atom": -1.861, "energy_above_hull_meV_per_atom": 19, "cohesive_energy_eV_per_atom": 4.74, "band_gap_eV": 0.0, "states_at_fermi_level_per_eV_per_atom": 0.52, "unenhanced_sommerfeld_coefficient_mJ_per_K2_per_mol_of_atoms": 1.22, "density_g_per_cm3": 4.97, "volume_Å3_per_atom": 30.69, "magnetic_order": "ferromagnetic", "kind_of_order_is_decided_in_this_method": false, "net_moment_μB_per_formula_unit": 4.0, "formation_energy_with_spin_orbit_eV_per_atom": -1.857, "band_gap_with_spin_orbit_eV": 0.0, "states_at_fermi_level_with_spin_orbit_per_eV_per_atom": 0.63, "dimensions_of_bonding": 3, "is_polar": false, "nearest_neighbours_Å": {"Pa–Se": 2.93, "Ce–Se": 3.01, "K–Se": 3.27}, "neighbours": {"K1": "6 Se (4 at 3.27 and 2 at 3.35 Å) [KSe₆ octahedron, angles 80 to 100°]", "K2": "6 Se (2 at 3.28, 2 at 3.30 and 2 at 3.33 Å) [KSe₆ octahedron, angles 80 to 99°]", "Ce": "6 Se at 3.01 Å [CeSe₆ octahedron, angles 85 to 94°]", "Pa": "6 Se at 2.93 Å [PaSe₆ octahedron]", "Se1": "1 Pa at 2.93 Å, 2 Ce at 3.01 Å and 3 K (2 at 3.30 and 1 at 3.35 Å)", "Se2": "1 Pa at 2.93 Å, 2 Ce at 3.01 Å and 3 K (1 at 3.27, 1 at 3.28 and 1 at 3.33 Å)"}, "lowest_mixture_of_other_formulas": [{"formula": "KCeSe2", "space_group": "R-3m", "share_of_atoms": 0.667, "formation_energy_eV_per_atom": -2.028, "structure_is_by_analogy": true}, {"formula": "K2PaSe3", "space_group": "C2/m", "share_of_atoms": 0.25, "formation_energy_eV_per_atom": -1.662, "structure_is_from": "Alexandria"}, {"formula": "PaSe", "space_group": "C2/m", "share_of_atoms": 0.083, "formation_energy_eV_per_atom": -1.358, "structure_is_by_analogy": true}], "energy_above_that_mixture_meV_per_atom": 19}, "notes_on_the_results": {"notes": ["Through its 6 Se, Ce shares edges with 3 Ce and 3 Pa. Through its 6 Se, Pa shares edges with 6 Ce. That count leaves out K.", "The magnetic order is undecided, since an order that lay near or below parallel spins in rougher runs has no final run on this structure.", "A distortion to a lower symmetry shifts atoms by up to 0.02 Å, which is averaged out in the structure that is given."]}, "run_times": {"relaxation_and_ground_state": ["The learned potential PET-MAD, first guess at the structure, which DFT may not use (12 atoms): 17 s on 4 vCPUs (Intel Xeon).", "r²SCAN+rVV10 single point (12 atoms, 3×3×3 k-mesh, spin-polarised): 12 min on 4 vCPUs (Intel Xeon).", "r²SCAN+rVV10 single point, 14 runs (spin-polarised): from 1.8 min (12 atoms, 100 k-points, light settings) to 15 min (12 atoms, 256 k-points) on 16 vCPUs (Intel Xeon), summing to 65 min.", "r²SCAN+rVV10 relaxation, 3 runs (12 atoms, spin-polarised): from 5.1 min (256 k-points, 4 steps) to 6.4 min (5×5×5 k-mesh, 6 steps) on 16 vCPUs, summing to 17 min.", "r²SCAN+rVV10 single point, 11 runs: from 5 s (12 atoms, 100 k-points, light settings) to 7.8 min (24 atoms, 144 k-points, spin-polarised) on 16 vCPUs, summing to 23 min.", "r²SCAN+rVV10 relaxation, 3 runs (24 atoms, 60 k-points, spin-polarised, 4 steps): 57 s to 3.5 min each on 16 vCPUs, summing to 6.6 min.", "r²SCAN+rVV10 single point with band energies, 3 runs (12 atoms, 294 k-points, spin-polarised): from 1.7 min (bands at 379 k-points) to 3.0 min (bands at 34 k-points) on 16 vCPUs, summing to 7.2 min.", "r²SCAN+rVV10 single point with density of states (12 atoms, 4×4×4 k-mesh, 8×8×8 k-mesh for the density of states, spin-polarised): 30 s on 16 vCPUs (AMD EPYC).", "r²SCAN+rVV10+SOC single point with density of states (12 atoms, 4×4×4 k-mesh, 8×8×8 k-mesh for the density of states): 1.9 min on 16 vCPUs (AMD EPYC).", "Together these used 33 vCPU-hours."]}}